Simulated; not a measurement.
{"step": "Rh(CH2CHCHCH2)* → Rh(CH2CHCCH2)* + H*", "face": "Rh(111)", "about": "Part of a network of reactions for the thermal atomic layer deposition of Rh on itself. The slab was cut from the crystal at rev-vdW-DF2's lattice (a = 3.811 Å), and is 6.6 Å thick, with its lowest 50% of atoms held. In rev-vdW-DF2's tests of this slab with Cl, CO and an adatom, a finer k-mesh than the energies' moved an energy of adsorption by up to 0.01 eV (0.6%), a wider cell (where the site was the same) by 0.04 eV (2.1%), and more held layers by 0.06 eV (3.0%), where the percentages are of those energies' mean size. The clean slab has no moment in rev-vdW-DF2, but r²SCAN+rVV10 has a magnetic state that is 3 meV an atom lower, which isn't used.", "method": "Plane-wave PAW DFT in our DFT code. rev-vdW-DF2 made the structures and vibrations, from starts that learned potentials proposed, and r²SCAN+rVV10, optB88-vdW and RPBE are single points on those structures. optB88-vdW is close kin to rev-vdW-DF2, so their agreement shows little, and RPBE has no dispersion, so it binds large fragments too weakly. A star marks what is adsorbed. Each fragment is alone in its cell on a clean face, where a film that grows is crowded and rough. Energies are electronic, with no zero-point energy unless they say so. The slab is Rh64, with its lowest 32 atoms held, in a cell of 1.01 nm² by 25 Å, with a dipole correction. Its k-mesh is 2×2 shifted for structures and 3×3 shifted for energies, which are extrapolated from a Gaussian smearing of 0.2 eV. Each energy had a search for lower electronic states. rev-vdW-DF2's also tested for a magnet, and the other methods have spin only where it found one. Wavenumbers are with the slab held still, so by the reduced mass the stretch of a bond to one of its atoms is too low, by up to about half where that atom is much the lighter. Reactants and products are each at their lowest found, and apart, from runs that aren't among those timed here. Atoms count as bonded within 1.22 times the sum of their covalent radii plus 0.1 Å, and hollows of different stacking aren't told apart.", "search": "The learned potential PET-MAD began 18 scans and 40 guesses with the bonds half made, and refined the lowest, which it also tried at 24 other places. Another learned potential climbed from 32 copies of the lowest tops. DFT tried 3 of the lowest paths, and a lower one may exist. Moves between sites and conformers are taken to be faster than the step. One calculator jumped between all these structures, which is the likely cause of any warning on its trajectory's energy.", "known_errors": ["Against 15 barriers of small molecules on Ru, Rh, Ir and NiAl, derived from measurements (three are those of functionals that match molecular beams, one of them RPBE), the mean absolute error was 0.41 eV (46% of the mean size) in rev-vdW-DF2, 0.50 (55%) in r²SCAN+rVV10, 0.35 (39%) in optB88-vdW and 0.16 (18%) in RPBE. On average rev-vdW-DF2 put the 7 from the gas 0.56 eV (77%) too low, the 5 splittings on the surface 0.29 eV (31%) too low and the 3 recombinations 0.28 eV (22%) too high. In rev-vdW-DF2, 29 differences between them of over 0.2 eV (0.87 on average) were 58% off, and 86% had the right sign. So rev-vdW-DF2 missed our pass mark (0.2 eV and 25%, with differences under 50% off and 85% right in sign). RPBE met it. Trends between faces are barely tested. No measured case had a halogen, a precursor or a large ligand, or was on Mo or a silicide.", "In all 26 whole reactions that were checked against tabulated enthalpies (of metal halides, carbonyls and RuO₄), all four methods put the way from the gaseous precursor to the film too far uphill, by a mean 1.6 to 1.9 eV a molecule (47% to 57% of the mean size). Their spread doesn't show this error, and how it's shared among the steps is unknown.", "A random 162 steps were searched again on PET-MAD alone, about three times as hard and from another seed. In rev-vdW-DF2 its top was over 0.1 eV lower (about 14% of a typical barrier) in 24, and that much higher in 11. Only 10 of the lower ones were converged saddles that lead to the products, and those were at most 0.5 eV lower.", "As a test of the program alone, VASP made r²SCAN+rVV10 single points on the same structures for 1099 steps of smaller fragments without spin. Its barriers differed from our DFT code's by a mean 0.004 eV (0.6% of their mean size), and by at most 0.03."], "outcome": "The top is a saddle that was converged on DFT's forces, with a negative curvature along its mode. DFT relaxations from its two sides gave the structures before and after it. Those could stop at 0.05 eV/Å, so either may be a shelf and no true minimum.", "top_above_the_reactants_eV": {"rev-vdW-DF2": 0.59, "r²SCAN+rVV10": 0.58, "optB88-vdW": 0.69, "RPBE": 0.78, "range": "0.20 eV, 30% of their mean size (0.11 eV without RPBE)"}, "reaction_energy_eV": {"rev-vdW-DF2": -0.14, "r²SCAN+rVV10": -0.2, "optB88-vdW": -0.02, "RPBE": 0.24, "range": "0.44 eV, 293% of their mean size (0.18 eV without RPBE)", "signs": "differ, but only by RPBE's"}, "rates": {"about": "By transition-state theory, at kT/h over the highest in free energy of the top and the two sides, with no tunnelling, diffusion or count of equivalent paths. Where two fragments meet, a constant is per site, and is to be multiplied by both coverages. The adsorbate's atoms vibrate harmonically on a rigid slab, with imaginary modes and those under 50 cm⁻¹ raised to that, which understates the entropy of what is loosely bound.", "°C": [200, 300, 400], "forward": {"rev-vdW-DF2_zero_point_change_to_the_top_eV": -0.16, "rev-vdW-DF2_prefactor_over_the_top_at_300_°C_per_s": "2.4e+12", "log10_rate_constant_per_s": {"rev-vdW-DF2": [7.8, 8.6, 9.2], "r²SCAN+rVV10": [7.9, 8.8, 9.4], "optB88-vdW": [6.7, 7.7, 8.5], "RPBE": [5.8, 7.0, 7.8], "range": [2.1, 1.8, 1.6], "range_without_RPBE": [1.2, 1.1, 0.9]}}, "backward": {"rev-vdW-DF2_zero_point_change_to_the_top_eV": 0.02, "rev-vdW-DF2_prefactor_over_the_top_at_300_°C_per_s": "1.3e+13", "log10_rate_constant_per_s": {"rev-vdW-DF2": [5.1, 6.5, 7.6], "r²SCAN+rVV10": [4.6, 6.1, 7.2], "optB88-vdW": [5.3, 6.7, 7.7], "RPBE": [7.1, 8.2, 8.9], "range": [2.5, 2.1, 1.7], "range_without_RPBE": [0.7, 0.6, 0.5]}}}, "in_rev-vdW-DF2": {"apart": {"Rh(CH2CHCHCH2)*": "Rh to 3 Rh; C to 1 Rh (×2)", "Rh(CH2CHCCH2)*": "Rh to 3 Rh; C to 1 Rh (×3); C to 2 Rh", "H*": "H to 3 Rh"}, "along_the_path": {"before": {"eV_against_the_top_on_the_structures_mesh": -0.43, "parting_C7–H8_Å": 1.1, "bonded": "Rh to 3 Rh; C to 1 Rh (×2)"}, "top": {"eV_against_the_top_on_the_structures_mesh": 0.0, "parting_C7–H8_Å": 1.53, "bonded": "Rh to 3 Rh; C to 1 Rh (×3); H to 1 Rh"}, "after": {"eV_against_the_top_on_the_structures_mesh": -0.48, "parting_C7–H8_Å": 2.5, "bonded": "Rh to 3 Rh; C to 1 Rh (×3); H to 2 Rh"}}, "at_the_top": {"bonds_to_the_slab_Å": {"Rh1–Rh(s)": [2.46, 2.53, 2.75], "C2–Rh(s)": [2.16], "C5–Rh(s)": [2.17], "C7–Rh(s)": [2.12], "H8–Rh(s)": [1.62]}, "own_bonds_Å": {"C2–C5": 1.42, "Rh1–C7": 2.15, "C5–C7": 1.49, "Rh1–C9": 2.09, "C7–C9": 1.43}, "bader_charge_e": -0.05, "bader_charges_e": {"Rh1": 0.15, "C2": -0.11, "C5": -0.06, "C7": -0.17, "C9": -0.11}, "work_function_eV": {"clean": 5.43, "with_it": 4.51}, "d_band_centre_of_the_bonded_atoms_when_clean_eV": -1.77, "largest_move_of_a_slab_atom_Å": 0.21, "wavenumbers_cm-1": "756i 76 88 109 169 175 235 294 344 374 425 488 530 587 671 724 817 853 878 913 1000 1084 1166 1223 1339 1407 1420 1887 2953 2971 3007 3066 3078", "structure_Å": "Rh1 0.00 0.00 2.02; C2 -1.76 -4.07 2.21; H3 -1.36 -4.99 2.64; H4 -2.85 -3.96 2.30; C5 -0.95 -2.91 2.20; H6 0.07 -2.99 2.61; C7 -1.51 -1.53 2.13; H8 -2.97 -1.52 1.68; C9 -1.55 -0.66 3.26; H10 -2.33 0.11 3.32; H11 -1.18 -1.04 4.22; Rh(s) 0.41 -1.41 -0.03; Rh(s) -1.01 0.98 0.01; Rh(s) 1.70 0.92 0.06; Rh(s) -1.00 -3.75 0.21; Rh(s) -2.34 -1.39 0.19"}}, "run_times": ["a search for a fragment's poses with the learned potential PET-MAD (75 atoms): 556 s on 16 vCPUs (AMD EPYC).", "a search for a step's saddles with the learned potential PET-MAD (75 atoms): 549 s on 16 vCPUs (AMD EPYC).", "rev-vdW-DF2 search for a saddle and its ends in our DFT code, with the learned potential PET-MAD choosing the steps (75 atoms): 859 s on 16 vCPUs (AMD EPYC).", "rev-vdW-DF2 relaxation of a slab in our DFT code (64 atoms): 27 s on 16 vCPUs (AMD EPYC).", "rev-vdW-DF2 single point on a slab in our DFT code, with a search for lower electronic states, 3 runs (64 to 75 atoms): 18 to 387 s each on 16 vCPUs (AMD EPYC).", "r²SCAN+rVV10 single point on a slab in our DFT code, with a search for lower electronic states, 2 runs (64 to 75 atoms): 101 to 147 s each on 16 vCPUs (AMD EPYC).", "optB88-vdW single point on a slab in our DFT code, with a search for lower electronic states, 2 runs (64 to 75 atoms): 40 to 69 s each on 16 vCPUs (AMD EPYC).", "RPBE single point on a slab in our DFT code, with a search for lower electronic states, 2 runs (64 to 75 atoms): 29 to 48 s each on 16 vCPUs (AMD EPYC).", "searches for saddles and their ends with a learned potential, and not DFT (75 atoms): 12 s on one shared H100.", "rev-vdW-DF2 force constants of an adsorbate by finite differences in our DFT code, 2 runs (75 atoms): 435 to 1,443 s each on 16 vCPUs (AMD EPYC, Intel Xeon)."]}